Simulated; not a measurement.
{"formula": "Ca3RhZn8", "space_group": "R3m", "property": "relaxed structure and formation energy", "method": {"name": "r²SCAN", "program": "dft", "known_error": "On alloys and other crystals with few anions or none in our tests, it missed measured formation enthalpies by 0.05 eV per atom and volumes by 1.5% on average. Its competing phases and elements may have used any of our builds. Put on one zero, their energies agreed within 0.13 meV per atom in nine of ten, but about one magnetic run in fifty ended in another state."}, "notes": ["A learned potential took the relaxation's first steps, and DFT finished it. No distortion of lower symmetry was looked for, except any that an order of spins or orbitals brings, so the crystal may be unstable against one.", "The hull is built from a list of measured and predicted phases of these elements, in the same method. Most of those were relaxed by a learned potential and then loosely by DFT, which in a few left the potential's cell as it was.", "In our tests the cohesive energies of 22 transition metals missed by 0.4 eV per atom on average, and a compound carries its elements' errors in proportion.", "The states at the Fermi level are averaged over about 0.1 eV.", "A label such as Ca1 counts that element's sites, in the structure's order.", "The formation energy is relative to fcc Ca, fcc Rh and hcp Zn.", "Our list of phases has no other structure of this formula, so none was compared."], "structure": {"cell": {"a": 5.292, "c": 25.952}, "sites": [["Ca", "3a", 0, 0, 0], ["Ca", "3a", 0, 0, 0.1276], ["Ca", "3a", 0, 0, 0.5123], ["Rh", "3a", 0, 0, 0.6312], ["Zn", "3a", 0, 0, 0.3164], ["Zn", "3a", 0, 0, 0.8157], ["Zn", "9b", 0.1681, 0.8319, 0.9036], ["Zn", "9b", 0.1707, 0.8293, 0.3955]], "relaxed_in": "r²SCAN", "before_relaxation": {"source": "a calculated one from the Alexandria database", "space_group": "R3m", "cell": {"a": 5.335, "c": 26.572}, "sites": [["Ca", "3a", 0, 0, 0], ["Ca", "3a", 0, 0, 0.1284], ["Ca", "3a", 0, 0, 0.5136], ["Rh", "3a", 0, 0, 0.6305], ["Zn", "3a", 0, 0, 0.3163], ["Zn", "3a", 0, 0, 0.8175], ["Zn", "9b", 0.1676, 0.8324, 0.9041], ["Zn", "9b", 0.1701, 0.8299, 0.3959]]}}, "values": {"formation_energy_eV_per_atom": -0.258, "energy_above_hull_meV_per_atom": 101, "cohesive_energy_eV_per_atom": 2.21, "band_gap_eV": 0.0, "states_at_fermi_level_per_eV_per_atom": 0.41, "unenhanced_sommerfeld_coefficient_mJ_per_K2_per_mol_of_atoms": 0.97, "density_g_per_cm3": 5.91, "volume_Å3_per_atom": 17.49, "magnetic_order": "none", "dimensions_of_bonding": 3, "is_polar": true, "nearest_neighbours_Å": {"Zn–Zn": 2.56, "Ca–Zn": 2.94, "Rh–Zn": 2.94}, "neighbours": {"Ca1": "12 Zn (3 at 2.94, 3 at 3.09 and 6 at 3.10 Å), 3 Rh at 3.19 Å and 1 Ca at 3.31 Å", "Ca2": "12 Zn (3 at 3.11, 6 at 3.14 and 3 at 3.22 Å) and 4 Ca (1 at 3.31 and 3 at 3.33 Å)", "Ca3": "12 Zn (6 at 3.04, 3 at 3.15 and 3 at 3.41 Å), 1 Rh at 3.09 Å and 3 Ca at 3.33 Å", "Rh": "12 Zn (3 at 2.94, 6 at 3.08 and 3 at 3.09 Å) and 4 Ca (1 at 3.09 and 3 at 3.19 Å)", "Zn1": "6 Zn (3 at 2.56 and 3 at 2.58 Å), 3 Ca at 3.09 Å and 3 Rh at 3.09 Å [icosahedron]", "Zn2": "6 Zn (3 at 2.70 and 3 at 2.75 Å) and 6 Ca (3 at 3.11 and 3 at 3.15 Å) [icosahedron]", "Zn3": "6 Zn at 2.56 to 2.75 Å, 4 Ca (1 at 2.94, 2 at 3.04 and 1 at 3.22 Å) and 2 Rh at 3.08 Å [icosahedron]", "Zn4": "6 Zn (3 at 2.58, 1 at 2.70 and 2 at 2.71 Å), 1 Rh at 2.94 Å and 5 Ca (2 at 3.10, 2 at 3.14 and 1 at 3.41 Å) [icosahedron]"}, "lowest_mixture_of_other_formulas": [{"formula": "CaZn2", "space_group": "Imma", "share_of_atoms": 0.5, "formation_energy_eV_per_atom": -0.318, "structure_is_from": "the Materials Project"}, {"formula": "CaZn5", "space_group": "P6/mmm", "share_of_atoms": 0.25, "formation_energy_eV_per_atom": -0.263, "structure_is_from": "the Materials Project"}, {"formula": "CaRh2Zn3", "space_group": "P6/mmm", "share_of_atoms": 0.25, "formation_energy_eV_per_atom": -0.538, "structure_is_by_analogy": true}], "energy_above_that_mixture_meV_per_atom": 101}, "notes_on_the_results": {"notes": ["No lower state came from starting with parallel or opposed spins. The first, coarse run had moments, which died in the relaxation."]}, "run_times": {"relaxation_and_ground_state": ["The learned potential PET-MAD, first guess at the structure, which DFT may not use (12 atoms): 12 s on 4 vCPUs (AMD EPYC).", "r²SCAN single point, 7 runs (12 atoms): from 12 s (49 k-points, spin-polarised) to 46 s (500 k-points) on 4 vCPUs, summing to 3.2 min.", "r²SCAN single point, 3 runs (24 atoms, spin-polarised, light settings): from 20 s (98 k-points) to 62 s (100 k-points) on 16 vCPUs (Intel Xeon), summing to 2.4 min.", "r²SCAN relaxation, 3 runs (12 atoms, 5 steps): from 18 s to 55 s (both of those: 196 k-points, spin-polarised) on 16 vCPUs, summing to 1.8 min.", "r²SCAN single point with band energies (12 atoms, 256 k-points, bands at 150 k-points): 15 s on 16 vCPUs (AMD EPYC).", "Together these used 83 vCPU-minutes."]}}